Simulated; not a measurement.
{"material": "amorphous Sn₇₀Ga₃₀ oxide", "family": "amorphous oxide semiconductors", "design": {"base": "Sn", "second": "Ga", "second_percent": 30, "third": null, "third_percent": 0, "fourth": null, "fourth_percent": 0}, "nominal_atomic_percent": {"Ga": 10.53, "O": 64.91, "Sn": 24.56}, "method": "One cell of this glass, which learned potentials quenched from the melt and DFT then relaxed. One cell's values scatter about the glass's. Springs kept the hot anions from pairing. So fast a quench leaves more disorder than a real glass has, and the composition may really crystallise or unmix. VASP then calculated the cells in r²SCAN+rVV10 at one k-point, without spin. A cell counts as relaxed if no force is over 0.15 eV/Å. A learned potential proposes how the ions follow a strain or a field, and directions in which it slides are pinned. That can leave one cell's modulus a fifth too high. The moduli are Voigt's averages, an upper bound. Neighbours are counted within 1.32 times the cation's usual distance to its three nearest anions, and their means are over the cations. The mean bond length averages each kind of bond's median. The formation energy is from the elements' crystals and molecules, whose runs had their own cutoff and k-meshes, with no correction. The electrons' responses are plain r²SCAN's. The spectrum is of independent electrons on a finer mesh, with the empty bands raised by HSE06's shift. Tauc's line is fitted where α is 30,000 to 200,000 per cm, and no gap is given where it ends well below the cells' lowest transitions. The index is at 633 nm, from ε∞ in a finite field, with that spectrum's dispersion.", "check_against_measurements": {"summary": "Against measurements on dense films and bulk glasses of oxides and oxynitrides, this method's mean error, and its root-mean-square error in a change, were: density 1% low and 5% (45 cases); Young's modulus 18% low and 21% (29 cases); index 1% high and 3% (34 cases); dielectric constant κ 3% low and 37% (76 cases); Tauc gap 13% low and 23% (31 cases, and 1 with no value). Over amorphous materials of all sorts, they were 1% high and 2% for 50 bond lengths, and 1% high and 13% for 53 coordination numbers. No formation energy or thermal conductivity was compared.", "properties": {"density": {"bar": "met", "least_change_taken_as_resolved": "12%"}, "Young's modulus": {"bar": "missed, with an error in a change of 21% (23% among films), against a bar of 11% and 64% for predicting no change", "least_change_taken_as_resolved": "26%"}, "refractive index": {"bar": "missed, with an error in a change of 4.1% among films, against a bar of 3.5% and 19% for predicting no change", "least_change_taken_as_resolved": "7%"}, "dielectric constant κ": {"bar": "missed, with an error in a change of 37% (45% among films), against a bar of 15% and 90% for predicting no change", "least_change_taken_as_resolved": "57%"}, "mean bond length": {"bar": "missed, with an error in a change of 2.7% among films, against a bar of 2% and 22% for predicting no change", "least_change_taken_as_resolved": "4%"}, "mean coordination number": {"bar": "missed, with an error in a change of 13% (15% among films), against a bar of 10% and 69% for predicting no change", "least_change_taken_as_resolved": "17%"}}}, "atoms_in_the_cell": {"Ga": 12, "O": 66, "Sn": 24}, "density_g_per_cm3": 6.296, "youngs_modulus_gpa": 111.149, "mean_coordination": 5.5, "mean_bond_length_angstrom": 2.023, "formation_energy_ev_per_atom": -1.804, "bulk_modulus_gpa": 122.501, "shear_modulus_gpa": 41.204, "failures": [], "structure_from_the_learned_potential": {"cubic_cell_side_angstrom": 10.774, "positions_angstrom": {"Ga": [[0.718, 5.135, 6.207], [7.103, 10.184, 6.655], [9.77, 8.457, 3.96], [0.814, 0.102, 10.526], [6.778, 1.251, 9.297], [5.406, 8.195, 2.314], [6.801, 9.08, 9.744], [5.524, 5.566, 3.439], [6.422, 6.219, 8.56], [10.541, 5.338, 2.636], [0.511, 7.7, 0.231], [7.832, 3.577, 2.856]], "O": [[6.604, 6.772, 2.46], [8.847, 8.749, 2.333], [5.357, 2.119, 4.364], [7.864, 3.295, 1.001], [3.794, 4.828, 3.545], [2.921, 9.081, 9.258], [10.397, 2.448, 4.055], [1.294, 0.26, 2.908], [8.393, 8.025, 9.792], [0.208, 8.285, 9.2], [3.301, 9.708, 3.941], [6.692, 8.649, 0.84], [3.906, 8.637, 1.261], [4.263, 0.564, 6.167], [5.204, 6.212, 7.034], [4.973, 0.306, 9.721], [1.335, 0.708, 6.095], [9.034, 7.372, 5.218], [6.063, 9.826, 2.901], [6.4, 5.144, 4.985], [4.342, 5.896, 0.751], [0.672, 9.073, 6.572], [2.819, 3.809, 9.658], [3.03, 1.35, 8.266], [0.692, 5.388, 4.377], [2.028, 4.021, 6.912], [1.923, 6.607, 10.612], [0.305, 6.564, 7.34], [6.68, 1.234, 7.386], [8.81, 9.565, 7.368], [8.802, 5.149, 3.359], [7.404, 3.996, 7.143], [4.487, 3.312, 6.777], [9.785, 4.439, 6.258], [10.015, 6.655, 1.167], [3.322, 8.946, 6.772], [1.576, 5.895, 2.116], [2.564, 2.353, 4.384], [4.414, 7.263, 3.778], [10.209, 4.009, 9.204], [5.593, 7.623, 9.535], [2.72, 6.65, 5.793], [8.36, 1.124, 2.578], [10.044, 10.209, 4.703], [8.472, 2.076, 9.266], [0.211, 0.589, 8.941], [6.105, 9.535, 8.054], [7.243, 0.278, 5.041], [10.572, 1.372, 0.741], [3.084, 6.568, 8.48], [4.253, 0.871, 2.473], [5.283, 4.929, 9.191], [7.518, 10.719, 10.494], [4.269, 3.271, 0.954], [7.348, 5.672, 10.528], [1.115, 9.364, 0.801], [7.856, 2.951, 4.633], [0.922, 8.199, 3.822], [2.497, 0.779, 0.297], [5.786, 2.632, 9.922], [9.43, 1.545, 6.578], [6.063, 4.068, 2.446], [7.938, 6.492, 7.477], [10.508, 3.826, 1.554], [2.171, 3.197, 1.931], [5.825, 9.104, 5.49]], "Sn": [[2.827, 2.117, 6.321], [3.818, 2.0, 10.085], [3.737, 4.806, 7.899], [8.95, 1.209, 4.535], [7.645, 10.303, 1.721], [1.799, 7.927, 7.801], [2.868, 10.272, 1.87], [5.986, 4.289, 0.319], [5.104, 0.04, 4.365], [9.421, 7.691, 8.014], [6.289, 2.795, 6.019], [3.948, 2.842, 3.015], [3.759, 7.48, 10.284], [4.137, 10.347, 8.031], [1.432, 9.982, 4.72], [8.268, 5.544, 5.459], [4.553, 7.635, 5.856], [2.62, 4.789, 0.701], [10.505, 10.746, 7.195], [8.059, 7.115, 0.977], [0.638, 2.125, 2.472], [2.378, 6.388, 3.856], [9.537, 2.965, 10.757], [9.134, 3.208, 7.73]]}}, "structure_relaxed_by_dft": {"cubic_cell_side_angstrom": 10.774, "positions_angstrom": {"Ga": [[0.728, 5.154, 6.209], [7.108, 10.158, 6.64], [9.774, 8.472, 3.948], [0.819, 0.088, 10.513], [6.785, 1.246, 9.285], [5.405, 8.197, 2.312], [6.791, 9.082, 9.744], [5.529, 5.565, 3.44], [6.427, 6.201, 8.556], [10.539, 5.331, 2.635], [0.515, 7.694, 0.255], [7.833, 3.533, 2.849]], "O": [[6.622, 6.774, 2.467], [8.86, 8.79, 2.315], [5.363, 2.121, 4.372], [7.869, 3.302, 0.978], [3.788, 4.831, 3.552], [2.921, 9.086, 9.266], [10.378, 2.467, 4.027], [1.296, 0.269, 2.923], [8.391, 8.021, 9.802], [0.211, 8.302, 9.219], [3.306, 9.701, 3.942], [6.682, 8.654, 0.841], [3.9, 8.641, 1.257], [4.257, 0.558, 6.166], [5.195, 6.196, 7.036], [4.975, 0.293, 9.736], [1.335, 0.719, 6.094], [9.026, 7.369, 5.184], [6.066, 9.836, 2.901], [6.398, 5.147, 5.0], [4.333, 5.899, 0.773], [0.684, 9.078, 6.575], [2.808, 3.805, 9.663], [3.038, 1.349, 8.271], [0.693, 5.385, 4.37], [2.019, 4.014, 6.921], [1.917, 6.595, 10.597], [0.302, 6.575, 7.356], [6.671, 1.225, 7.374], [8.817, 9.554, 7.365], [8.798, 5.122, 3.353], [7.393, 4.004, 7.179], [4.482, 3.312, 6.784], [9.788, 4.448, 6.258], [10.007, 6.659, 1.188], [3.321, 8.938, 6.776], [1.577, 5.911, 2.11], [2.573, 2.36, 4.386], [4.417, 7.263, 3.781], [10.208, 4.032, 9.203], [5.59, 7.616, 9.531], [2.705, 6.642, 5.796], [8.327, 1.16, 2.583], [10.049, 10.222, 4.712], [8.493, 2.063, 9.251], [0.227, 0.593, 8.926], [6.1, 9.53, 8.05], [7.258, 0.26, 5.029], [10.564, 1.356, 0.738], [3.082, 6.575, 8.478], [4.247, 0.873, 2.478], [5.262, 4.931, 9.21], [7.53, 10.724, 10.491], [4.275, 3.26, 0.952], [7.341, 5.672, 10.528], [1.119, 9.363, 0.823], [7.854, 2.952, 4.657], [0.93, 8.205, 3.819], [2.494, 0.784, 0.301], [5.789, 2.633, 9.9], [9.439, 1.554, 6.574], [6.062, 4.054, 2.448], [7.94, 6.503, 7.467], [10.533, 3.834, 1.519], [2.179, 3.196, 1.935], [5.824, 9.092, 5.485]], "Sn": [[2.826, 2.119, 6.323], [3.82, 1.996, 10.088], [3.724, 4.802, 7.911], [8.95, 1.216, 4.54], [7.64, 10.322, 1.715], [1.797, 7.937, 7.818], [2.864, 10.275, 1.875], [5.99, 4.274, 0.317], [5.11, 0.043, 4.37], [9.423, 7.69, 8.037], [6.287, 2.806, 6.036], [3.962, 2.847, 3.02], [3.762, 7.474, 10.287], [4.142, 10.344, 8.033], [1.444, 9.986, 4.726], [8.278, 5.536, 5.432], [4.552, 7.624, 5.862], [2.612, 4.791, 0.702], [10.502, 10.749, 7.184], [8.051, 7.115, 0.975], [0.64, 2.126, 2.46], [2.377, 6.396, 3.852], [9.545, 2.958, 10.743], [9.138, 3.218, 7.726]]}}, "run_times": ["melt and quench on the learned potential PET-MAD-S 1.6 (with VASP's single points, to correct its pressure), 6 runs (97 to 102 atoms): 1,896 to 5,554 s each on 16 vCPUs (AMD EPYC, Intel Xeon).", "r²SCAN+rVV10 relaxation in VASP, 6 runs (97 to 102 atoms): 783 to 5,729 s each on 16 vCPUs (AMD EPYC, Intel Xeon).", "r²SCAN response to a field in VASP, 4 runs (97 atoms): 2,100 to 3,262 s each on 16 vCPUs (AMD EPYC).", "r²SCAN+rVV10 force constants in VASP, 4 runs (97 atoms): 1,554 to 2,100 s each on 16 vCPUs (AMD EPYC, Intel Xeon).", "r²SCAN+rVV10 elastic constants in VASP, 6 runs (97 to 102 atoms): 1,982 to 3,013 s each on 16 vCPUs (AMD EPYC, Intel Xeon).", "HSE06 levels in VASP, 4 runs (97 atoms): 243 to 539 s each on 16 vCPUs (AMD EPYC).", "r²SCAN optical spectrum in VASP, 4 runs (97 atoms): 1,118 to 2,325 s each on 16 vCPUs (AMD EPYC, Intel Xeon)."]}